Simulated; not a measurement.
{"formula": "Rb2U3HfO12", "space_group": "R-3m", "property": "spin–orbit splittings at the band edges", "method": {"name": "r²SCAN with spin–orbit coupling", "program": "dft", "known_error": "In our tests on 11 semiconductors with no atom heavier than tellurium, r²SCAN's split-off energies were typically 5% under the measured ones (in Carrier and Wei, arXiv:cond-mat/0403409), while its gaps are usually too narrow, and its spin splittings have had only one test against measurement (Sakano et al., arXiv:1205.3005)."}, "notes": ["The bands, and so the gap, were made self-consistent with spin–orbit coupling, with no atom moved.", "The crystal has an inversion, which with time reversal keeps every level twofold, so no band's spins are split.", "Coordinates of k are in the reciprocal axes of the conventional cell.", "The remaining notes are on the crystal's structure and ground state.", "Where empty 5f levels set the gap, that in r²SCAN can be far narrower than a hybrid functional's, and we haven't tested it against measurement.", "With spin–orbit coupling a gap in r²SCAN is usually too narrow, so it needn't be nearer the real one than the gap without."], "structure": {"cell": {"a": 7.905, "c": 18.475}, "sites": [["Rb", "6c", 0, 0, 0.3722], ["U", "9d", 0.5, 0, 0.5], ["Hf", "3a", 0, 0, 0], ["O", "18h", 0.1253, 0.8747, 0.9371], ["O", "18h", 0.1278, 0.8722, 0.191]], "relaxed_in": "r²SCAN", "starting_structure": "a calculated one from the Alexandria database"}, "values": {"r²SCAN_gap_without_the_coupling_eV": 2.09, "r²SCAN_gap_with_the_coupling_eV": 1.64, "valence_top_at": "Γ", "conduction_bottom_at": "zone-boundary point k = (0, 0, 1.5)", "valence_spin_splitting_meV": 0, "valence_spin_splitting_coefficient_α_eV_Å": 0, "conduction_spin_splitting_meV": 0, "conduction_spin_splitting_coefficient_α_eV_Å": 0}, "ground_state": {"method": "r²SCAN", "program": "dft", "energy_above_hull_meV_per_atom": 40, "magnetic_order": "none"}, "notes_on_the_results": {"notes": ["Without the coupling, neither edge is a threefold level that lies clear of the other bands, so no split-off energy is given."]}, "run_times": {"this_property": ["r²SCAN+SOC single point with band energies (18 atoms, 3×3×3 k-mesh, with a search for the band edges over many further k-points): 10 s on 16 vCPUs (Intel Xeon)."]}}